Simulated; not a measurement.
{"series": "Loss of acac from MCl2(acac) as a radical, in the gas", "what_changes": "the central atom, M", "about": "These values are gathered from the members' own records, and the series may have further members that aren't given here. A pair of members is compared in the methods that have both. The methods disagree on it if two put it in opposite orders, each by more than any stated margin, and it's otherwise too close to tell if one is within that margin. Signs are counted likewise. A percentage is null where the mean size is within the margin. Agreement between methods doesn't show that they're right.", "quantities": [{"quantity": "the reaction's enthalpy at 298 K, in kJ/mol", "methods_and_checks": ["Single points, in Gaussian bases, on PBE0-D3(BJ) structures, with shared vibrational and spin–orbit terms. CCSD(T) is in a triple-zeta basis, with MP2's correction to quadruple zeta. A member may never have been made. The check that follows covers only the members that are marked as within it. On 36 measured main-group bond enthalpies (nearly all to H, halogens or alkyls, and none of them to Ga or In), ωB97M-V is off by a mean of 10 kJ/mol (3.1%), and passes the marks that were set beforehand."], "members": [{"member": "BCl2(acac)", "ωB97M-V": 568.2, "PBE0-D3(BJ)": 550.1, "r²SCAN-D4": 535.4, "ωB97M(2)": 566.2, "CCSD(T)": 554.9}, {"member": "AlCl2(acac)", "ωB97M-V": 590.9, "PBE0-D3(BJ)": 569.2, "r²SCAN-D4": 572.5, "ωB97M(2)": 586.0, "CCSD(T)": 586.2}, {"member": "GaCl2(acac)", "ωB97M-V": 430.8, "PBE0-D3(BJ)": 422.4, "r²SCAN-D4": 424.1, "ωB97M(2)": 443.7, "CCSD(T)": 443.3}, {"member": "InCl2(acac)", "ωB97M-V": 365.2, "PBE0-D3(BJ)": 350.1, "r²SCAN-D4": 352.0, "ωB97M(2)": 373.2, "CCSD(T)": 365.4}], "agreement": {"margin": 4.0, "all methods": {"on_each_member's_sign": {"agree": 4, "disagree": 0}, "on_each_pair's_order": {"agree": 6, "disagree": 0}}, "PBE0-D3(BJ) against ωB97M-V": {"on_each_member's_sign": {"agree": 4, "disagree": 0}, "on_each_pair's_order": {"agree": 6, "disagree": 0}, "mean_difference": -15.8, "mean_absolute_difference_as_percent_of_the_mean_size": 3.2, "mean_absolute_difference_in_changes_between_members_as_percent_of_their_mean_size": 5.3}, "r²SCAN-D4 against ωB97M-V": {"on_each_member's_sign": {"agree": 4, "disagree": 0}, "on_each_pair's_order": {"agree": 6, "disagree": 0}, "mean_difference": -17.8, "mean_absolute_difference_as_percent_of_the_mean_size": 3.6, "mean_absolute_difference_in_changes_between_members_as_percent_of_their_mean_size": 10.3}, "ωB97M(2) against ωB97M-V": {"on_each_member's_sign": {"agree": 4, "disagree": 0}, "on_each_pair's_order": {"agree": 6, "disagree": 0}, "mean_difference": 3.5, "mean_absolute_difference_as_percent_of_the_mean_size": 1.4, "mean_absolute_difference_in_changes_between_members_as_percent_of_their_mean_size": 7.8}, "CCSD(T) against ωB97M-V": {"on_each_member's_sign": {"agree": 4, "disagree": 0}, "on_each_pair's_order": {"agree": 6, "disagree": 0}, "mean_difference": -1.33, "mean_absolute_difference_as_percent_of_the_mean_size": 1.6, "mean_absolute_difference_in_changes_between_members_as_percent_of_their_mean_size": 10.1}}}]}